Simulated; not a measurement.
{"formula": "ThIrIn5", "space_group": "P4/mmm", "property": "plasma frequency and Fermi velocity", "method": {"name": "r²SCAN", "program": "The DFT code and BoltzTraP2 26.3.1", "known_error": "In our tests on 28 metals, its plasma frequencies missed the measured ones by 13% in the median and were mostly too high, most of all in the magnets Fe and FeSn, at 1.7 and 2.6 times the measured."}, "notes": ["BoltzTraP2 interpolated the bands from 312 irreducible k-points. The sums over the Fermi surface are at 300 K, without spin–orbit coupling. The plasma frequency is Drude's, unscreened. All electrons are taken to have one mean free path λ, which isn't calculated. Correlations that make electrons heavier are left out."], "structure": {"cell": {"a": 4.712, "c": 7.53}, "sites": [["Th", "1a", 0, 0, 0], ["Ir", "1b", 0, 0, 0.5], ["In", "1c", 0.5, 0.5, 0], ["In", "4i", 0, 0.5, 0.3055]], "relaxed_in": "r²SCAN", "starting_structure": "a calculated one from the Alexandria database"}, "values": {"plasma_frequency_eV": 4.96, "rms_fermi_velocity_1e5_m_per_s": 6.53, "resistivity_times_mean_free_path_1e-16_ohm_m2": 13.8, "lowest_plasma_frequency_eV": 3.66, "highest_plasma_frequency_eV": 5.5, "resistivity_times_mean_free_path_along_best_axis_1e-16_ohm_m2": 11.4, "resistivity_times_mean_free_path_along_worst_axis_1e-16_ohm_m2": 23.3}, "ground_state": {"method": "r²SCAN", "program": "dft", "energy_above_hull_meV_per_atom": 0, "magnetic_order": "none"}, "notes_on_the_results": {"notes": ["The plasma frequency is 5.50 eV in the ab plane and 3.66 along c, with a root mean square of 4.96. On their own k-mesh, these sums have 0.53 states per eV and atom at the Fermi level.", "The resistivity times λ is 11.4 × 10⁻¹⁶ Ω m² in the ab plane and 23.3 along c, with a harmonic mean of 13.8."]}, "run_times": {"this_property": ["r²SCAN single point with band energies, 2 runs (7 atoms, 294 k-points): 14 s (bands at 56 k-points) and 18 s (bands at 126 k-points) on 4 vCPUs (Intel Xeon).", "r²SCAN single point with band energies, 3 runs (7 atoms, 294 k-points): from 8 s to 17 s (both of those: bands at 320 k-points) on 16 vCPUs (Intel Xeon), summing to 38 s.", "BoltzTraP2, band interpolation and Boltzmann transport, 3 runs (7 atoms): from 5 s (3 bands, 56 irreducible k-points) to 7 s (4 bands, 312 irreducible k-points) on 4 vCPUs (AMD EPYC), summing to 19 s.", "Together these used 14 vCPU-minutes."]}}